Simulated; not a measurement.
{"formula": "Li2CuP4O12", "space_group": "P-1", "property": "magnetic ordering temperature, exchange couplings and magnons", "method": {"name": "r²SCAN+U (U = 3 eV on Cu) fit to collinear orders' energies, with a classical Monte Carlo", "program": "The DFT code and UppASD 6.0.2", "known_error": "Our tests had too few crystals with such spins to give its error."}, "notes": ["These values belong to the calculated collinear order, which may well not be the real one, and another order would have others.", "The couplings are from the energies of collinear orders, with the relaxed crystal held. 14 runs were made, in cells of up to 38 atoms. The k-meshes have 24 points.", "Without a U, this fit gave KCuF₃ five times its measured temperature, so with spins on Cu its temperatures may be far too high.", "The model leaves out anisotropy, which can hold a collinear order against a small gain.", "The Curie–Weiss temperature is much rougher than an ordering temperature, and can have the wrong sign where couplings compete.", "A coupling's neighbours are the number of such pairs that an atom of its first site has, on average.", "With the same couplings, quantum spins S would have mean-field and Curie–Weiss temperatures (S + 1)/S times as large as these classical ones.", "With a U the couplings and magnons may still be too strong. Classical spins order too low, which can hide that in the temperature.", "The remaining notes are on the crystal's structure and ground state.", "In our tests on ten oxides and oxychlorides of divalent Cu, the gap in r²SCAN with a U missed measured ones by 0.4 eV on average, and was from 1.0 too narrow to 0.4 too wide.", "r²SCAN+U can choose the wrong magnetic order, or give one to a crystal that really has none."], "caution": "Some of these results are doubtful; see the notes after them.", "values": {"curie_temperature_K": null, "mean_field_temperature_K": null, "curie_weiss_temperature_K": -0.082, "model_keeps_the_order": false, "magnon_bandwidth_meV": null, "mean_spins_with_what_they_induce_μB": {"Cu": 1.0}, "chief_couplings": [{"pair": "Cu–Cu", "distance_Å": 5.17, "neighbours": 2, "J_meV": -0.01}, {"pair": "Cu–Cu", "distance_Å": 6.91, "neighbours": 2, "J_meV": 0.02}, {"pair": "Cu–Cu", "distance_Å": 7.05, "neighbours": 2, "J_meV": 0.0}, {"pair": "Cu–Cu", "distance_Å": 7.31, "neighbours": 2, "J_meV": -0.02}, {"pair": "Cu–Cu", "distance_Å": 8.22, "neighbours": 2, "J_meV": -0.01}, {"pair": "Cu–Cu", "distance_Å": 8.22, "neighbours": 2, "J_meV": 0.0}, {"pair": "Cu–Cu", "distance_Å": 8.41, "neighbours": 2, "J_meV": 0.0}]}, "structure": {"cell": {"a": 5.173, "b": 6.907, "c": 7.049, "alpha": 107.78, "beta": 94.54, "gamma": 107.15}, "sites": [["Li", "2i", 0.3427, 0.2766, 0.4336], ["Cu", "1a", 0, 0, 0], ["P", "2i", 0.1349, 0.5777, 0.7706], ["P", "2i", 0.3322, 0.7916, 0.2068], ["O", "2i", 0.0345, 0.2742, 0.2014], ["O", "2i", 0.0586, 0.661, 0.2643], ["O", "2i", 0.2811, 0.9913, 0.1898], ["O", "2i", 0.3018, 0.5623, 0.6099], ["O", "2i", 0.3307, 0.6396, 0.983], ["O", "2i", 0.4169, 0.1777, 0.6586]], "relaxed_in": "r²SCAN+U (U = 3 eV on Cu)", "starting_structure": "a calculated one from the Alexandria database"}, "ground_state": {"method": "r²SCAN+U", "program": "dft", "energy_above_hull_meV_per_atom": 12, "magnetic_order": "ferromagnetic", "kind_of_order_is_decided_in_this_method": false}, "notes_on_the_results": {"notes": ["They are fitted to E = −Σ J e·e over pairs of unit vectors, so a positive J favours parallel spins. There are 7 couplings, out to 8.4 Å, which take in those of longer bonds. They have as many terms as there are energies, so nothing tests the fit. One of the orders lies 0.07 meV per spin below the calculated order.", "All of one atom's couplings add up to: Cu −0.02 meV.", "Cooled in UppASD, the model ends in another collinear order, 0.07 meV per spin below this order. In that state the Cu–Cu pairs at 5.17 Å that are parallel in this order have a mean cosine of −1.00, and the Cu–Cu pairs at 7.31 Å that are parallel in this order have a mean cosine of −1.00.", "In a classical Monte Carlo (UppASD) the cooled state orders at 0.34 K, against 0.49 K in mean field. Since that state isn't the collinear order that was calculated, neither of its temperatures is given as a value.", "The remaining notes are on the crystal's structure and ground state.", "The magnetic order is undecided, since the lowest states are too close to rank with confidence.", "The gap depends on the order: in r²SCAN+U and on the same k-points, another state, with opposed spins and no net moment, has a gap that is 0.07 eV wider."]}, "run_times": {"this_property": ["r²SCAN+U single point, 14 runs (38 atoms, 24 k-points, spin-polarised): 10 to 27 s each on 16 vCPUs (Intel Xeon), summing to 4.3 min.", "UppASD, classical Heisenberg Monte Carlo temperature scan with the model's ground state (1 spin and 7 couplings per cell, supercells of some thousands of spins): 22 s on 16 vCPUs (AMD EPYC).", "Together these used 74 vCPU-minutes."]}}